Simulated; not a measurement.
{"material": "Fm-3m TiC(100) on P6₃/mmc Tc(10-10)", "family": "joints between two conductors", "design": {"substrate": "Tc", "film": "TiC", "fit": 1}, "method": "One abrupt interface between two stoichiometric slabs in vacuum, at 0 K, with the film strained to the substrate. Indices are on the axes of each space group's standard setting. Each crystal was relaxed beforehand in r²SCAN+rVV10 in VASP. The learned potential PET-MAD ranked its faces and endings, and with D3 chose the arrangement, and but for magnetic metals and some other magnets set the film's thinning and inner displacements and each slab's far face, which DFT holds as they are. r²SCAN+rVV10 in our DFT code (PAW, 480 eV, dipole correction) relaxed up to 6 Å on each side of the interface, and the same atoms of each slab alone, for up to three pairs of endings. The values are those of the pair with the highest work of separation less the cost of its two cuts, which is the potential's less what the bare slabs gain in DFT.", "check_against_measurements": {"summary": "The works were compared with published values for 30 pairs. The 6 pairs of solid elements, whose values rest on estimated surface energies, were 0.27 J/m² off (root mean square), but the 24 of a metal on a carbide, nitride or boride, mostly measured as liquid drops and then raised by 28% (the median by which the solid metals' calculated surface energies exceed their liquids' measured surface tensions), were 1.3 J/m² too high on average, and their differences hardly beat predicting none (1.15 against 1.26 J/m²). The work functions of 41 faces, nearly all of elements, were 0.31 eV off, and 0.11 eV too low on average. Works between other compounds, and the distance, are unchecked. About a fifth of the library was added after this comparison: most of its magnets, ordered alloys and semimetals, every crystal of over 24 atoms, and those with Pr, Nd or a noble gas.", "properties": {"work of separation": {"bar": "missed, with an error in a change of 1.18 J/m², against a bar of 0.45 and 1.44 for predicting no change", "least_change_taken_as_resolved": "1.45 J/m²"}, "contact potential": {"bar": "missed, with an error in a change of 0.41 eV, against a bar of 0.30 and 0.82 for predicting no change", "least_change_taken_as_resolved": "0.45 eV"}}}, "warnings": ["Nothing tests how far the two crystals would react in time, or whether this interface could be grown. Other faces, endings or oxygen contents can give very different values."], "substrate": {"formula": "Tc", "space_group": "P6_3/mmc", "lattice_lengths_A": [2.733, 2.733, 4.377], "face": "(10-10)", "cells_in_the_ending": 1, "outer_planes_before_relaxing": "Tc, Tc at 0.8 Å, Tc at 2.4 Å", "bare_work_function_eV": 4.64}, "film": {"formula": "TiC", "space_group": "Fm-3m", "lattice_lengths_A": [4.326, 4.326, 4.326], "face": "(100)", "cells_in_the_ending": 1, "outer_planes_before_relaxing": "TiC, TiC at 2.2 Å", "on_the_relaxed_bare_face": "each element's outermost atom lies at a depth of 0.0 Å for C and 0.1 Å for Ti", "note": "The lattice lengths are the unstrained crystal's, and the bare levels the strained film's.", "bare_work_function_eV": 4.67}, "fit": "10 cells of TiC(100) on 8 of Tc(10-10), with [001] along [0001], in 95.7 Å² and 200 atoms; the film is strained by +1.2% and +1.1% in the plane and −0.3% along its normal", "values": {"work_of_separation_J_per_m2": 3.82, "shortest_distance_across_A": 2.11, "contact_potential_eV": 0.04}, "standard_errors": {}, "definitions": {"work_of_separation_J_per_m2": "The energy to part the interface into two relaxed slabs, with the film still strained.", "shortest_distance_across_A": "The shortest distance between an atom of the substrate and one of the film.", "contact_potential_eV": "The film's work function less the substrate's, on the bare faces that join."}, "search": ["the learned potential PET-MAD, with D3's dispersion, relaxed 32 placings, and has a work of separation of 4.26 J/m² for this one", "Tc ends, before relaxing and in one cell of its face, in Tc, Tc at 0.8 Å, Tc at 2.4 Å", "TiC ends, before relaxing and in one cell of its face, in TiC, TiC at 2.2 Å"], "other_endings": [], "bonding": "shortest distance across 2.11 Å (C–Tc, the film's atom first); contacts within 1.17 times their covalent radii and 0.7 Å of both atoms' shortest: C–Tc 18.8 per nm² at 2.11–2.40 Å, Ti–Tc 23.0 per nm² at 2.50–3.13 Å", "structure": {"cell_A": [[0.0, 4.376, 0.0], [-21.867, 0.0, 0.0], [0.0, 0.0, 35.84]], "symbols": "Tc Tc Tc Tc Tc Tc Tc Tc Tc Tc Tc Tc Tc Tc Tc Tc Tc Tc Tc Tc Tc Tc Tc Tc Tc Tc Tc Tc Tc Tc Tc Tc Tc Tc Tc Tc Tc Tc Tc Tc Tc Tc Tc Tc Tc Tc Tc Tc Tc Tc Tc Tc Tc Tc Tc Tc Tc Tc Tc Tc Tc Tc Tc Tc Tc Tc Tc Tc Tc Tc Tc Tc Tc Tc Tc Tc Tc Tc Tc Tc Ti C Ti C Ti C Ti C Ti C Ti C Ti C Ti C Ti C Ti C Ti C Ti C Ti C Ti C Ti C Ti C Ti C Ti C Ti C Ti C Ti C Ti C Ti C Ti C Ti C Ti C Ti C Ti C Ti C Ti C Ti C Ti C Ti C Ti C Ti C Ti C Ti C Ti C Ti C Ti C Ti C Ti C Ti C Ti C Ti C Ti C Ti C Ti C Ti C Ti C Ti C Ti C Ti C Ti C Ti C Ti C Ti C Ti C Ti C Ti C", "substrate_atoms": 80, "positions_from_the_learned_potential_A": [[-16.4, 3.28, 6.54], [-17.76, 1.09, 7.21], [-17.77, 3.28, 8.76], [-19.13, 1.09, 9.56], [-16.4, 3.28, 11.17], [-17.77, 1.09, 11.94], [-17.76, 3.26, 13.56], [-19.14, 1.02, 14.3], [-16.4, 3.35, 15.89], [-17.73, 1.13, 16.58], [-13.67, 3.28, 6.54], [-15.03, 1.09, 7.21], [-15.03, 3.28, 8.76], [-16.4, 1.09, 9.56], [-13.67, 3.28, 11.17], [-15.03, 1.09, 11.94], [-15.03, 3.29, 13.58], [-16.4, 1.12, 14.26], [-13.67, 3.22, 15.89], [-15.03, 1.1, 16.54], [-10.94, 3.28, 6.54], [-12.3, 1.09, 7.21], [-12.3, 3.28, 8.76], [-13.67, 1.09, 9.56], [-10.93, 3.28, 11.17], [-12.29, 1.1, 11.94], [-12.3, 3.31, 13.56], [-13.66, 1.08, 14.26], [-10.95, 3.4, 15.83], [-12.34, 1.06, 16.58], [-8.2, 3.28, 6.54], [-9.56, 1.09, 7.21], [-9.57, 3.28, 8.76], [-10.93, 1.09, 9.56], [-8.2, 3.28, 11.17], [-9.57, 1.12, 11.94], [-9.56, 3.34, 13.57], [-10.93, 1.18, 14.3], [-8.18, 3.42, 15.83], [-9.56, 1.48, 16.67], [-5.47, 3.28, 6.54], [-6.83, 1.09, 7.21], [-6.83, 3.28, 8.76], [-8.2, 1.09, 9.56], [-5.47, 3.28, 11.17], [-6.84, 1.1, 11.94], [-6.83, 3.32, 13.56], [-8.2, 1.18, 14.3], [-5.46, 3.23, 15.88], [-6.79, 1.07, 16.58], [-2.74, 3.28, 6.54], [-4.1, 1.09, 7.21], [-4.1, 3.28, 8.76], [-5.47, 1.09, 9.56], [-2.73, 3.28, 11.17], [-4.1, 1.09, 11.94], [-4.1, 3.29, 13.58], [-5.47, 1.08, 14.26], [-2.73, 3.36, 15.89], [-4.1, 1.1, 16.54], [-0.0, 3.28, 6.54], [-1.36, 1.09, 7.21], [-1.37, 3.28, 8.76], [-2.73, 1.09, 9.56], [-0.0, 3.28, 11.17], [-1.36, 1.09, 11.94], [-1.37, 3.26, 13.56], [-2.73, 1.12, 14.26], [-0.02, 3.17, 15.83], [-1.4, 1.14, 16.58], [-19.14, 3.28, 6.54], [-20.5, 1.09, 7.21], [-20.5, 3.28, 8.76], [-0.0, 1.09, 9.56], [-19.13, 3.28, 11.17], [-20.5, 1.07, 11.94], [-20.5, 3.23, 13.56], [-21.86, 1.02, 14.3], [-19.11, 3.16, 15.83], [-20.5, 0.72, 16.67], [-7.38, 0.0, 29.2], [-7.38, 2.19, 29.3], [-7.38, 2.19, 27.13], [-7.38, 0.0, 27.14], [-7.38, 0.0, 24.99], [-7.38, 2.19, 25.0], [-7.39, 2.19, 22.85], [-7.38, 0.0, 22.83], [-7.37, 0.02, 20.7], [-7.36, 2.2, 20.71], [-7.48, 2.24, 18.66], [-7.39, 0.02, 18.47], [-11.75, 0.0, 29.2], [-11.75, 2.19, 29.3], [-11.76, 2.19, 27.13], [-11.76, 0.0, 27.14], [-11.76, 0.0, 24.99], [-11.75, 2.19, 25.0], [-11.75, 2.19, 22.85], [-11.76, 0.0, 22.84], [-11.77, 0.02, 20.7], [-11.77, 2.2, 20.71], [-11.66, 2.24, 18.66], [-11.76, 0.02, 18.48], [-9.57, 2.19, 29.2], [-9.57, 0.0, 29.3], [-9.57, 0.0, 27.13], [-9.57, 2.19, 27.14], [-9.57, 2.19, 24.99], [-9.57, 0.0, 25.0], [-9.57, 0.0, 22.85], [-9.57, 2.19, 22.85], [-9.57, 2.18, 20.73], [-9.57, 4.36, 20.72], [-9.58, 4.31, 18.68], [-9.57, 2.14, 18.6], [-16.13, 0.0, 29.2], [-16.13, 2.19, 29.3], [-16.13, 2.19, 27.13], [-16.13, 0.0, 27.14], [-16.13, 0.0, 24.99], [-16.13, 2.19, 25.0], [-16.14, 2.19, 22.85], [-16.12, 0.0, 22.81], [-16.12, 0.01, 20.74], [-16.11, 2.19, 20.64], [-16.23, 2.25, 18.56], [-16.22, 0.02, 17.97], [-13.94, 2.19, 29.2], [-13.94, 0.0, 29.3], [-13.94, 0.0, 27.13], [-13.94, 2.19, 27.14], [-13.94, 2.19, 24.99], [-13.94, 0.0, 25.0], [-13.93, 0.0, 22.85], [-13.95, 2.19, 22.81], [-13.95, 2.18, 20.74], [-13.96, 4.38, 20.64], [-13.84, 4.32, 18.56], [-13.85, 2.17, 17.97], [-20.5, 0.0, 29.2], [-20.5, 2.19, 29.3], [-20.5, 2.19, 27.13], [-20.5, 0.0, 27.14], [-20.5, 0.0, 24.99], [-20.5, 2.19, 25.0], [-20.5, 2.19, 22.85], [-20.5, 0.0, 22.85], [-20.5, 0.02, 20.74], [-20.5, 2.2, 20.72], [-20.5, 2.27, 18.68], [-20.5, 0.06, 18.6], [-18.31, 2.19, 29.2], [-18.31, 0.0, 29.3], [-18.32, 0.0, 27.13], [-18.32, 2.19, 27.14], [-18.32, 2.19, 24.99], [-18.31, 0.0, 25.0], [-18.32, 0.0, 22.85], [-18.31, 2.19, 22.84], [-18.3, 2.18, 20.7], [-18.3, 4.37, 20.71], [-18.41, 4.33, 18.66], [-18.32, 2.17, 18.48], [-3.01, 0.0, 29.2], [-3.01, 2.19, 29.3], [-3.01, 2.19, 27.13], [-3.01, 0.0, 27.14], [-3.01, 0.0, 24.99], [-3.01, 2.19, 25.0], [-3.0, 2.19, 22.85], [-3.01, 0.0, 22.81], [-3.02, 0.01, 20.74], [-3.03, 2.19, 20.64], [-2.91, 2.26, 18.56], [-2.91, 0.02, 17.97], [-0.82, 2.19, 29.2], [-0.82, 0.0, 29.3], [-0.82, 0.0, 27.13], [-0.82, 2.19, 27.14], [-0.82, 2.19, 24.99], [-0.82, 0.0, 25.0], [-0.82, 0.0, 22.85], [-0.83, 2.19, 22.84], [-0.84, 2.18, 20.7], [-0.84, 4.37, 20.71], [-0.73, 4.33, 18.66], [-0.82, 2.17, 18.48], [-5.19, 2.19, 29.2], [-5.19, 0.0, 29.3], [-5.2, 0.0, 27.13], [-5.2, 2.19, 27.14], [-5.2, 2.19, 24.99], [-5.19, 0.0, 25.0], [-5.2, 0.0, 22.85], [-5.19, 2.19, 22.81], [-5.19, 2.19, 20.74], [-5.18, 0.0, 20.64], [-5.3, 4.32, 18.55], [-5.28, 2.18, 17.97]], "relaxed_positions_A": [[-16.4, 3.28, 6.54], [-17.76, 1.09, 7.21], [-17.77, 3.28, 8.76], [-19.13, 1.09, 9.56], [-16.4, 3.28, 11.17], [-17.78, 1.08, 11.93], [-17.77, 3.25, 13.57], [-19.14, 1.04, 14.3], [-16.4, 3.33, 15.86], [-17.7, 1.15, 16.59], [-13.67, 3.28, 6.54], [-15.03, 1.09, 7.21], [-15.03, 3.28, 8.76], [-16.4, 1.09, 9.56], [-13.67, 3.28, 11.17], [-15.03, 1.09, 11.93], [-15.03, 3.28, 13.57], [-16.41, 1.11, 14.23], [-13.67, 3.24, 15.86], [-15.03, 1.09, 16.54], [-10.94, 3.28, 6.54], [-12.3, 1.09, 7.21], [-12.3, 3.28, 8.76], [-13.67, 1.09, 9.56], [-10.93, 3.28, 11.17], [-12.29, 1.11, 11.93], [-12.3, 3.32, 13.57], [-13.66, 1.08, 14.23], [-10.93, 3.41, 15.87], [-12.36, 1.03, 16.59], [-8.2, 3.28, 6.54], [-9.56, 1.09, 7.21], [-9.57, 3.28, 8.76], [-10.93, 1.09, 9.56], [-8.2, 3.28, 11.17], [-9.57, 1.11, 11.94], [-9.57, 3.31, 13.57], [-10.93, 1.15, 14.3], [-8.2, 3.41, 15.87], [-9.57, 1.44, 16.61], [-5.47, 3.28, 6.54], [-6.83, 1.09, 7.21], [-6.83, 3.28, 8.76], [-8.2, 1.09, 9.56], [-5.47, 3.28, 11.17], [-6.84, 1.11, 11.93], [-6.84, 3.32, 13.57], [-8.21, 1.15, 14.3], [-5.47, 3.24, 15.86], [-6.77, 1.03, 16.59], [-2.74, 3.28, 6.54], [-4.1, 1.09, 7.21], [-4.1, 3.28, 8.76], [-5.47, 1.09, 9.56], [-2.73, 3.28, 11.17], [-4.1, 1.09, 11.93], [-4.1, 3.28, 13.57], [-5.47, 1.08, 14.23], [-2.73, 3.33, 15.86], [-4.1, 1.09, 16.54], [-0.0, 3.28, 6.54], [-1.36, 1.09, 7.21], [-1.37, 3.28, 8.76], [-2.73, 1.09, 9.56], [0.0, 3.28, 11.17], [-1.36, 1.08, 11.93], [-1.36, 3.25, 13.57], [-2.73, 1.11, 14.23], [0.0, 3.16, 15.87], [-1.43, 1.15, 16.59], [-19.14, 3.28, 6.54], [-20.5, 1.09, 7.21], [-20.5, 3.28, 8.76], [-0.0, 1.09, 9.56], [-19.13, 3.28, 11.17], [-20.5, 1.08, 11.94], [-20.5, 3.25, 13.57], [-21.86, 1.04, 14.3], [-19.14, 3.16, 15.87], [-20.5, 0.75, 16.61], [-7.38, -0.0, 29.23], [-7.38, 2.19, 29.33], [-7.38, 2.19, 27.15], [-7.38, -0.0, 27.17], [-7.38, 0.0, 25.02], [-7.38, 2.19, 25.02], [-7.38, 2.19, 22.88], [-7.37, -0.0, 22.86], [-7.37, 0.01, 20.75], [-7.36, 2.19, 20.73], [-7.46, 2.24, 18.68], [-7.39, -0.01, 18.45], [-11.75, -0.0, 29.23], [-11.75, 2.19, 29.33], [-11.76, 2.19, 27.15], [-11.76, -0.0, 27.17], [-11.76, 0.0, 25.02], [-11.75, 2.19, 25.02], [-11.75, 2.19, 22.88], [-11.76, -0.0, 22.86], [-11.77, 0.01, 20.75], [-11.77, 2.19, 20.73], [-11.67, 2.24, 18.68], [-11.75, -0.01, 18.46], [-9.57, 2.19, 29.23], [-9.57, 0.0, 29.33], [-9.57, 0.0, 27.15], [-9.57, 2.19, 27.17], [-9.57, 2.19, 25.02], [-9.57, -0.0, 25.02], [-9.57, 0.0, 22.88], [-9.57, 2.18, 22.88], [-9.57, 2.17, 20.77], [-9.57, 4.37, 20.74], [-9.57, 4.32, 18.69], [-9.57, 2.14, 18.6], [-16.13, -0.0, 29.23], [-16.13, 2.19, 29.33], [-16.13, 2.19, 27.15], [-16.13, -0.0, 27.17], [-16.13, 0.0, 25.02], [-16.13, 2.19, 25.02], [-16.13, 2.19, 22.89], [-16.12, 0.0, 22.84], [-16.12, 0.01, 20.79], [-16.11, 2.2, 20.66], [-16.19, 2.26, 18.58], [-16.21, 0.02, 18.0], [-13.94, 2.19, 29.23], [-13.94, 0.0, 29.33], [-13.94, 0.0, 27.15], [-13.94, 2.19, 27.17], [-13.94, 2.19, 25.02], [-13.94, -0.0, 25.02], [-13.94, -0.0, 22.89], [-13.94, 2.19, 22.84], [-13.95, 2.18, 20.78], [-13.96, 4.37, 20.66], [-13.88, 4.3, 18.58], [-13.86, 2.17, 18.0], [-20.5, -0.0, 29.23], [-20.5, 2.19, 29.33], [-20.5, 2.19, 27.15], [-20.5, -0.0, 27.17], [-20.5, 0.0, 25.02], [-20.5, 2.19, 25.02], [-20.5, 2.19, 22.88], [-20.5, 0.01, 22.88], [-20.5, 0.01, 20.77], [-20.5, 2.2, 20.74], [-20.5, 2.24, 18.69], [-20.5, 0.05, 18.6], [-18.31, 2.19, 29.23], [-18.31, 0.0, 29.33], [-18.32, 0.0, 27.15], [-18.32, 2.19, 27.17], [-18.32, 2.19, 25.02], [-18.31, -0.0, 25.02], [-18.32, 0.0, 22.88], [-18.31, 2.19, 22.86], [-18.3, 2.18, 20.75], [-18.3, 4.38, 20.73], [-18.4, 4.33, 18.68], [-18.32, 2.2, 18.45], [-3.01, -0.0, 29.23], [-3.01, 2.19, 29.33], [-3.01, 2.19, 27.15], [-3.01, -0.0, 27.17], [-3.01, 0.0, 25.02], [-3.01, 2.19, 25.02], [-3.0, 2.19, 22.89], [-3.01, 0.0, 22.84], [-3.02, 0.01, 20.78], [-3.02, 2.2, 20.66], [-2.95, 2.26, 18.58], [-2.93, 0.02, 18.0], [-0.82, 2.19, 29.23], [-0.82, 0.0, 29.33], [-0.82, 0.0, 27.15], [-0.82, 2.19, 27.17], [-0.82, 2.19, 25.02], [-0.82, -0.0, 25.02], [-0.82, 0.0, 22.88], [-0.83, 2.19, 22.86], [-0.83, 2.18, 20.75], [-0.84, 4.38, 20.73], [-0.74, 4.33, 18.68], [-0.82, 2.2, 18.46], [-5.2, 2.19, 29.23], [-5.19, 0.0, 29.33], [-5.2, 0.0, 27.15], [-5.2, 2.19, 27.17], [-5.2, 2.19, 25.02], [-5.19, -0.0, 25.02], [-5.2, -0.0, 22.89], [-5.19, 2.19, 22.84], [-5.19, 2.18, 20.78], [-5.18, -0.01, 20.66], [-5.26, 4.3, 18.58], [-5.27, 2.17, 18.0]], "largest_force_eV_per_A": 0.042}, "run_times": ["structure search with the learned potential PET-MAD and D3 (200 atoms): 311 s on 16 vCPUs (AMD EPYC).", "r²SCAN+rVV10 relaxation of a slab in our DFT code, 3 runs (80 to 200 atoms): 154 to 1,579 s each on 16 vCPUs (Intel Xeon).", "r²SCAN+rVV10 single point of a slab in our DFT code (200 atoms): 233 s on 60 vCPUs (AMD EPYC).", "r²SCAN+rVV10 single point of a slab in our DFT code, 2 runs (80 to 120 atoms): 146 to 147 s each on 16 vCPUs (Intel Xeon)."]}